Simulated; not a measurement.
{"formula": "CaTe2F10", "space_group": "C2/c", "property": "band gap", "method": {"name": "HSE06, without phonons or spin–orbit coupling, but for the values that name the coupling", "program": "dft"}, "notes": ["HSE06's band edges were sought on its k-mesh, at points where the ground state's bands lie at or near their edges, and where its own levels pointed to a narrower gap. So a place that symmetry doesn't fix is usually taken from those bands, and is only rough.", "The change that spin–orbit coupling makes to the gap is from HSE06 made self-consistent with it.", "Coordinates of k are in the reciprocal axes of the conventional cell."], "structure": {"cell": {"a": 17.512, "b": 4.27, "c": 10.121, "beta": 111.01}, "sites": [["Ca", "4e", 0, 0.1287, 0.25], ["Te", "8f", 0.1538, 0.5014, 0.0489], ["F", "8f", 0.0612, 0.2271, 0.511], ["F", "8f", 0.0658, 0.3386, 0.8613], ["F", "8f", 0.0939, 0.3027, 0.1592], ["F", "8f", 0.1733, 0.167, 0.429], ["F", "8f", 0.1978, 0.218, 0.706]], "relaxed_in": "r²SCAN+rVV10", "starting_structure": "a guess, made by putting other elements into another crystal's structure, and relaxing or resizing it with learned potentials"}, "values": {"band_gap_eV": 6.78, "gap_type": "indirect", "valence_top_at": "near k = (0, 0.4, 0)", "conduction_bottom_at": "near k = (0.33, 0, −0.23)", "least_direct_gap_eV": 6.93, "least_direct_gap_at": "near k = (0.33, 0, −0.23)", "band_gap_with_spin_orbit_eV": 6.68, "least_direct_gap_with_spin_orbit_eV": 6.83}, "ground_state": {"method": "r²SCAN+rVV10", "program": "dft", "energy_above_hull_meV_per_atom": 9, "band_gap_eV": 5.8, "band_gap_with_spin_orbit_eV": 5.7, "magnetic_order": "none"}, "notes_on_the_results": {"on_the_method": {"known_error": "In our tests on 19 halides to which it gave over 6 eV, HSE06 was 2 eV narrower than the measured gap on average."}}, "run_times": {"this_property": ["HSE06 single point with band energies, 2 runs (26 atoms): 14 s (15 k-points, bands at 1 k-point) and 27 s (20 k-points, bands at 7 k-points) on 16 vCPUs (AMD EPYC).", "HSE06+SOC single point with band energies (26 atoms, 15 k-points, bands at 1 k-point): 59 s on 32 vCPUs (AMD EPYC).", "Together these used 42 vCPU-minutes."]}}